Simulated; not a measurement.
{"formula": "BaAg2GaGe", "space_group": "P4/nmm", "property": "relaxed structure and formation energy", "method": {"name": "r²SCAN", "program": "dft", "known_error": "On alloys and other crystals with few anions or none in our tests, it missed measured formation enthalpies by 0.05 eV per atom and volumes by 1.5% on average. Its competing phases and elements may have used any of our builds. Put on one zero, their energies agreed within 0.13 meV per atom in nine of ten, but about one magnetic run in fifty ended in another state."}, "notes": ["A learned potential took the relaxation's first steps, and DFT finished it. No distortion of lower symmetry was looked for, except any that an order of spins or orbitals brings, so the crystal may be unstable against one.", "The hull is built from a list of measured and predicted phases of these elements, in the same method. Most of those were relaxed by a learned potential and then loosely by DFT, which in a few left the potential's cell as it was.", "In our tests the cohesive energies of 22 transition metals missed by 0.4 eV per atom on average, and a compound carries its elements' errors in proportion.", "The states at the Fermi level are averaged over about 0.1 eV.", "A label such as Ag1 counts that element's sites, in the structure's order.", "The formation energy is relative to bcc Ba, fcc Ag, α-Ga and diamond Ge.", "Our list of phases has no other structure of this formula, so none was compared."], "structure": {"origin_choice": 2, "cell": {"a": 4.6, "c": 10.964}, "sites": [["Ba", "2c", 0.25, 0.25, 0.2455], ["Ag", "2a", 0.75, 0.25, 0], ["Ag", "2c", 0.25, 0.25, 0.6266], ["Ga", "2b", 0.75, 0.25, 0.5], ["Ge", "2c", 0.25, 0.25, 0.8704]], "relaxed_in": "r²SCAN", "before_relaxation": {"source": "a calculated one from the Open Quantum Materials Database", "space_group": "P4/nmm", "origin_choice": 2, "cell": {"a": 4.671, "c": 10.955}, "sites": [["Ba", "2c", 0.25, 0.25, 0.2453], ["Ag", "2a", 0.75, 0.25, 0], ["Ag", "2c", 0.25, 0.25, 0.6266], ["Ga", "2b", 0.75, 0.25, 0.5], ["Ge", "2c", 0.25, 0.25, 0.871]]}}, "values": {"formation_energy_eV_per_atom": -0.307, "energy_above_hull_meV_per_atom": 88, "cohesive_energy_eV_per_atom": 3.21, "band_gap_eV": 0.0, "states_at_fermi_level_per_eV_per_atom": 0.5, "unenhanced_sommerfeld_coefficient_mJ_per_K2_per_mol_of_atoms": 1.17, "density_g_per_cm3": 7.09, "volume_Å3_per_atom": 23.19, "magnetic_order": "none", "dimensions_of_bonding": 3, "is_polar": false, "nearest_neighbours_Å": {"Ag–Ge": 2.67, "Ag–Ga": 2.69, "Ba–Ge": 3.49}, "neighbours": {"Ba": "4 Ge at 3.49 Å, 8 Ag at 3.54 Å and 4 Ga at 3.62 Å [1 more Ge at 4.11 Å]", "Ag1": "4 Ge at 2.70 Å, 4 Ag at 3.25 Å and 4 Ba at 3.54 Å", "Ag2": "1 Ge at 2.67 Å, 4 Ga at 2.69 Å and 4 Ba at 3.54 Å", "Ga": "4 Ag at 2.69 Å, 4 Ga at 3.25 Å and 4 Ba at 3.62 Å", "Ge": "5 Ag (1 at 2.67 and 4 at 2.70 Å) and 4 Ba at 3.49 Å [1 more Ba at 4.11 Å]"}, "lowest_mixture_of_other_formulas": [{"formula": "Ba2AgGe3", "space_group": "Fddd", "share_of_atoms": 0.343, "formation_energy_eV_per_atom": -0.621, "structure_is_by_analogy": true}, {"formula": "Ag", "share_of_atoms": 0.343}, {"formula": "Ba2Ga3Ge", "space_group": "Fmmm", "share_of_atoms": 0.171, "formation_energy_eV_per_atom": -0.638, "structure_is_from": "OQMD"}, {"formula": "BaGa4", "space_group": "I4/mmm", "share_of_atoms": 0.143, "formation_energy_eV_per_atom": -0.509, "structure_is_from": "the Materials Project"}], "energy_above_that_mixture_meV_per_atom": 88}, "notes_on_the_results": {"notes": ["No lower state came from starting with parallel spins."]}, "run_times": {"relaxation_and_ground_state": ["The learned potential PET-MAD, first guess at the structure, which DFT may not use (10 atoms): 12 s on 4 vCPUs (AMD EPYC).", "r²SCAN single point, 5 runs (10 atoms): from 14 s (128 k-points, light settings) to 31 s (384 k-points) on 4 vCPUs (Intel Xeon), summing to 2.0 min.", "r²SCAN relaxation (10 atoms, 192 k-points, 4 steps): 11 s on 16 vCPUs (Intel Xeon).", "r²SCAN single point with band energies (10 atoms, 196 k-points, bands at 111 k-points): 18 s on 16 vCPUs (Intel Xeon).", "Together these used 16 vCPU-minutes."]}}